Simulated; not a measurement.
{"series": "Ta((CH3)3CN)(N(CH3)2)* → Ta((CH3)3CN)* + N(CH3)2*, on the clean faces of conductors", "what_changes": "the face", "about": "These values are gathered from the members' own records, and the series may have further members that aren't given here. A pair of members is compared in the methods that have both. The methods disagree on it if two put it in opposite orders, each by more than any stated margin, and it's otherwise too close to tell if one is within that margin. Signs are counted likewise. A percentage is null where the mean size is within the margin. Agreement between methods doesn't show that they're right.", "quantities": [{"quantity": "the reaction's energy, in eV", "methods_and_checks": ["Plane-wave PAW DFT. rev-vdW-DF2 made the structures and vibrations, from starts that learned potentials proposed, and r²SCAN+rVV10, optB88-vdW and RPBE are single points on those structures. optB88-vdW is close kin to rev-vdW-DF2, so their agreement shows little, and RPBE has no dispersion, so it binds large fragments too weakly. A star marks what is adsorbed. Each fragment is alone in its cell on a clean face, where a film that grows is crowded and rough. Energies are electronic, with no zero-point energy unless they say so. Against 9 binding energies of H, O and small molecules on Ru, Rh and Ir, derived from measurements, the mean absolute error was 0.33 eV (29% of the mean size) in rev-vdW-DF2, 0.49 (43%) in r²SCAN+rVV10, 0.33 (29%) in optB88-vdW and 0.29 (25%) in RPBE. In rev-vdW-DF2, all of them were too strong. RPBE's error is mostly that of NH₃ and two alkanes, which it binds too weakly or not at all. In rev-vdW-DF2, 7 differences between them of over 0.2 eV (0.61 on average) were 25% off, and 100% had the right sign. So rev-vdW-DF2 missed our pass mark (0.2 eV and 25%, with differences under 50% off and 85% right in sign). Trends between faces are barely tested. No measured case had a halogen, a precursor or a large ligand, or was on Mo or a compound. In all 26 whole reactions that were checked against tabulated enthalpies (of metal halides, carbonyls and RuO₄), all four methods put the way from the gaseous precursor to the film too far uphill, by a mean 1.6 to 1.9 eV a molecule (47% to 57% of the mean size). Their spread doesn't show this error, and how it's shared among the steps is unknown."], "members": [{"member": "Al₃Ta(110)", "rev-vdW-DF2": 0.66, "r²SCAN+rVV10": 0.82, "optB88-vdW": 0.66, "RPBE": 0.55}, {"member": "TaSi₂(10-12)", "rev-vdW-DF2": 0.38, "r²SCAN+rVV10": 0.22, "optB88-vdW": 0.47}, {"member": "ε-TaN(10-11)", "rev-vdW-DF2": 0.38, "r²SCAN+rVV10": 0.4, "optB88-vdW": 0.39, "RPBE": 0.38}]}, {"quantity": "the barrier, as the rise from the reactants to the highest of them, the top and the products, in eV", "methods_and_checks": ["Plane-wave PAW DFT. rev-vdW-DF2 made the structures and vibrations, from starts that learned potentials proposed, and r²SCAN+rVV10, optB88-vdW and RPBE are single points on those structures. optB88-vdW is close kin to rev-vdW-DF2, so their agreement shows little, and RPBE has no dispersion, so it binds large fragments too weakly. A star marks what is adsorbed. Each fragment is alone in its cell on a clean face, where a film that grows is crowded and rough. Energies are electronic, with no zero-point energy unless they say so. Against 15 barriers of small molecules on Ru, Rh, Ir and NiAl, derived from measurements (three are those of functionals that match molecular beams, one of them RPBE), the mean absolute error was 0.41 eV (46% of the mean size) in rev-vdW-DF2, 0.50 (55%) in r²SCAN+rVV10, 0.35 (39%) in optB88-vdW and 0.16 (18%) in RPBE. On average rev-vdW-DF2 put the 7 from the gas 0.56 eV (77%) too low, the 5 splittings on the surface 0.29 eV (31%) too low and the 3 recombinations 0.28 eV (22%) too high. In rev-vdW-DF2, 29 differences between them of over 0.2 eV (0.87 on average) were 58% off, and 86% had the right sign. So rev-vdW-DF2 missed our pass mark (0.2 eV and 25%, with differences under 50% off and 85% right in sign). RPBE met it. Trends between faces are barely tested. No measured case had a halogen, a precursor or a large ligand, or was on Mo or a silicide. In all 26 whole reactions that were checked against tabulated enthalpies (of metal halides, carbonyls and RuO₄), all four methods put the way from the gaseous precursor to the film too far uphill, by a mean 1.6 to 1.9 eV a molecule (47% to 57% of the mean size). Their spread doesn't show this error, and how it's shared among the steps is unknown."], "members": [{"member": "Al₃Ta(110)", "note": "The Ta–C distance is already 2.83 Å in the minimum before this saddle, which is past what counts as a bond. ", "rev-vdW-DF2": 1.13, "r²SCAN+rVV10": 1.3, "optB88-vdW": 1.1, "RPBE": 1.13}, {"member": "TaSi₂(10-12)", "rev-vdW-DF2": 1.18, "r²SCAN+rVV10": 1.19, "optB88-vdW": 1.22, "RPBE": 1.26}, {"member": "ε-TaN(10-11)", "note": "On the lowest proposed path DFT couldn't converge this step's saddle, so the barrier is only an estimate, which may be too high or too low.", "r²SCAN+rVV10": 0.66, "optB88-vdW": 0.67, "RPBE": 0.56}]}]}